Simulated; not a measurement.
{"material": "amorphous La₀.₈Zr₀.₂O₀.₉₇N₀.₄₂ on GaN", "family": "amorphous insulators on GaN and silicon carbide", "design": {"channel": "GaN", "host": "La", "guest": "Zr", "share": 0.2, "nitrogen": 0.3}, "what": "one cell of amorphous La₀.₈Zr₀.₂O₀.₉₇N₀.₄₂", "formula": "La32Zr8N16O40", "method": "Quenched from the melt with the learned potential PET-MAD, which also gave the vibrations, and relaxed with its cell in r²SCAN (our DFT code). The gap with vibrations is from one snapshot, so its difference from the gap at rest is noisy. A gap is at Γ. It passes over one filled level for every 20 anions, and up to as many empty ones that are spread over fewer than ten atoms. The optical permittivity is from r²SCAN in VASP.", "check_against_measurements": {"summary": "Barriers for holes were compared with 18 photoemission values from three groups, mostly of simple oxides on GaN. A change of insulator within one group's values was 0.63 eV off, against 1.03 eV for predicting no change, but among the metal oxides alone it was hardly better than predicting no change. Barriers for electrons failed the same check (1.6 eV off, no better than no change), and oxynitrides, the interface's own dipole and the other properties are unchecked.", "properties": {"barrier for holes": {"bar": "missed, with an error in a change of 0.63 eV, where 0.5 was allowed and predicting no change gives 1.03", "least_change_taken_as_resolved": "0.65 eV"}}, "failed": {"barrier for electrons": "an error in a change of 1.63 eV, against a bar of 0.50 and 1.60 for predicting no change"}}, "known_limit": "Against 12 measured cases on GaN and SiC, ten of this method's conduction edges were within about 0.8 eV, as often high as low. MgO's was about 3 eV too low, and that of an oxide of Al and Ti 1.5 eV too high. So a change in the barrier for electrons between insulators was no better than predicting none.", "caveats": ["By our own rule, a cell is partly crystallised if its cations' strongest Bragg peak is over half a perfect crystal's. Glassy ones have 0.15 to 0.4 of it, and some lie between.", "The hybrid's gaps of these glasses can miss those of real films by about 2 eV either way. Silica's is 9.9 eV against a measured 8.9 (Afanas'ev and Stesmans, 2000), and MgO's barriers on GaN are 2.3 eV for holes and 0.1 for electrons, against a measured 1.2 and 2.8 (Supardan and colleagues, 2019)."], "quench_ps": 13.8, "partly_crystallised": false, "density_g_cm3": 5.755, "optical_permittivity_zz": 4.877, "gap_ev": {"r2scan": 2.435, "hse06": 3.143, "dielectric_dependent_pbe0": 3.549, "dielectric_dependent_pbe0_with_vibrations": 3.532}, "cations": {"La": {"anions_around": 5.781, "median_bond_angstrom": 2.472}, "Zr": {"anions_around": 5.0, "median_bond_angstrom": 2.088}}, "largest_force_left_ev_angstrom": 0.017, "structure_from_learned_potential": {"lattice_angstrom": [[12.028, 0.0, 0.0], [0.0, 12.028, 0.0], [0.0, 0.0, 12.028]], "sites_fractional": [["La", 0.6378, 0.8438, 0.6756], ["La", 0.8881, 0.2477, 0.6005], ["O", 0.4623, 0.4815, 0.5357], ["La", 0.6945, 0.1888, 0.1294], ["O", 0.9706, 0.3474, 0.7455], ["N", 0.6889, 0.5483, 0.0845], ["O", 0.3799, 0.8529, 0.0223], ["La", 0.2138, 0.087, 0.697], ["O", 0.6001, 0.0562, 0.0027], ["La", 0.2752, 0.5995, 0.9616], ["N", 0.3622, 0.0207, 0.8258], ["O", 0.8867, 0.8497, 0.0636], ["La", 0.5958, 0.6287, 0.9153], ["Zr", 0.5463, 0.7267, 0.3809], ["O", 0.2168, 0.7775, 0.8811], ["N", 0.572, 0.076, 0.2451], ["O", 0.4488, 0.5202, 0.0017], ["N", 0.724, 0.3896, 0.5766], ["O", 0.0956, 0.0668, 0.8451], ["Zr", 0.5163, 0.0944, 0.8588], ["La", 0.1343, 0.2645, 0.4386], ["O", 0.0476, 0.6207, 0.6666], ["La", 0.9611, 0.2298, 0.2369], ["O", 0.0507, 0.1311, 0.59], ["La", 0.7573, 0.9509, 0.941], ["O", 0.2071, 0.4273, 0.9313], ["La", 0.2269, 0.066, 0.001], ["O", 0.8919, 0.4061, 0.1738], ["N", 0.3778, 0.7035, 0.4254], ["Zr", 0.2044, 0.0303, 0.2892], ["La", 0.4066, 0.6389, 0.655], ["La", 0.7001, 0.3565, 0.787], ["La", 0.8435, 0.7518, 0.4443], ["La", 0.9564, 0.2108, 0.9163], ["N", 0.8095, 0.1206, 0.271], ["O", 0.3829, 0.4064, 0.2617], ["O", 0.7712, 0.5321, 0.8664], ["La", 0.9386, 0.9643, 0.7332], ["O", 0.8706, 0.9603, 0.547], ["N", 0.1582, 0.9341, 0.1509], ["O", 0.3026, 0.8127, 0.675], ["La", 0.6862, 0.0177, 0.3903], ["La", 0.2324, 0.3333, 0.1319], ["La", 0.3015, 0.781, 0.2024], ["N", 0.5348, 0.2499, 0.7945], ["O", 0.091, 0.8903, 0.6348], ["N", 0.358, 0.2139, 0.0276], ["La", 0.8765, 0.6508, 0.7581], ["O", 0.276, 0.2703, 0.7355], ["O", 0.0102, 0.7827, 0.823], ["O", 0.2547, 0.5938, 0.7536], ["O", 0.4361, 0.1719, 0.49], ["O", 0.0962, 0.2087, 0.0706], ["La", 0.3066, 0.5095, 0.403], ["La", 0.5312, 0.9216, 0.1362], ["Zr", 0.1435, 0.7494, 0.7219], ["N", 0.5675, 0.8605, 0.4905], ["N", 0.64, 0.583, 0.3998], ["O", 0.6253, 0.0008, 0.7826], ["O", 0.9298, 0.6117, 0.0556], ["O", 0.1508, 0.4164, 0.2994], ["La", 0.7681, 0.7189, 0.1549], ["La", 0.7823, 0.4261, 0.3562], ["La", 0.39, 0.3429, 0.8972], ["La", 0.4355, 0.3047, 0.6149], ["Zr", 0.8227, 0.4764, 0.0276], ["O", 0.8527, 0.1327, 0.772], ["N", 0.948, 0.318, 0.4237], ["O", 0.0001, 0.8476, 0.3821], ["O", 0.5655, 0.5133, 0.7378], ["N", 0.0465, 0.078, 0.341], ["N", 0.7532, 0.8519, 0.3028], ["O", 0.2538, 0.1893, 0.2748], ["O", 0.8786, 0.6098, 0.3205], ["O", 0.3532, 0.9392, 0.3028], ["La", 0.4544, 0.2148, 0.3038], ["La", 0.922, 0.9626, 0.2208], ["La", 0.1426, 0.4316, 0.7215], ["Zr", 0.0356, 0.9797, 0.4811], ["N", 0.1767, 0.651, 0.1258], ["O", 0.7978, 0.83, 0.7844], ["O", 0.6536, 0.806, 0.0193], ["O", 0.5112, 0.7289, 0.2145], ["N", 0.4967, 0.7533, 0.7912], ["O", 0.2115, 0.0096, 0.4721], ["La", 0.3688, 0.9005, 0.4955], ["La", 0.0568, 0.7805, 0.0167], ["O", 0.6254, 0.3411, 0.2526], ["La", 0.537, 0.5044, 0.1957], ["Zr", 0.3697, 0.852, 0.849], ["La", 0.0287, 0.5497, 0.2222], ["Zr", 0.6365, 0.5289, 0.5698], ["O", 0.8574, 0.0926, 0.0382], ["O", 0.7411, 0.6644, 0.6166], ["O", 0.7886, 0.3198, 0.9628], ["O", 0.2353, 0.3993, 0.544]]}, "structure_after_r2scan": {"lattice_angstrom": [[12.571, -0.151, -0.326], [-0.151, 11.673, 0.121], [-0.326, 0.121, 11.886]], "sites_fractional": [["La", 0.6427, 0.8315, 0.6763], ["La", 0.8929, 0.2477, 0.6003], ["O", 0.4637, 0.4766, 0.5371], ["La", 0.6919, 0.1979, 0.1278], ["O", 0.9793, 0.3422, 0.7516], ["N", 0.693, 0.5394, 0.0848], ["O", 0.3719, 0.8631, 0.0255], ["La", 0.2078, 0.0714, 0.702], ["O", 0.6104, 0.0603, 0.9837], ["La", 0.2858, 0.6027, 0.9692], ["N", 0.3746, 0.0282, 0.8231], ["O", 0.8924, 0.8525, 0.0596], ["La", 0.5992, 0.6253, 0.9101], ["Zr", 0.5369, 0.731, 0.3773], ["O", 0.2161, 0.7803, 0.8842], ["N", 0.574, 0.0734, 0.2351], ["O", 0.453, 0.5138, 0.9916], ["N", 0.7235, 0.3875, 0.577], ["O", 0.1016, 0.0563, 0.8521], ["Zr", 0.5313, 0.0896, 0.8342], ["La", 0.1289, 0.2727, 0.4468], ["O", 0.0537, 0.6078, 0.673], ["La", 0.9595, 0.2361, 0.2412], ["O", 0.0542, 0.128, 0.5899], ["La", 0.7662, 0.9596, 0.9331], ["O", 0.2205, 0.4227, 0.9316], ["La", 0.2321, 0.0556, 0.011], ["O", 0.8943, 0.412, 0.1823], ["N", 0.3799, 0.7093, 0.4226], ["Zr", 0.1916, 0.0342, 0.2952], ["La", 0.4021, 0.6456, 0.6501], ["La", 0.6989, 0.3572, 0.7854], ["La", 0.8253, 0.7577, 0.4406], ["La", 0.9623, 0.2102, 0.9216], ["N", 0.8027, 0.1466, 0.2791], ["O", 0.381, 0.4086, 0.2574], ["O", 0.776, 0.5356, 0.866], ["La", 0.9449, 0.9525, 0.735], ["O", 0.8778, 0.9482, 0.5441], ["N", 0.1549, 0.9314, 0.1542], ["O", 0.2966, 0.8243, 0.6778], ["La", 0.6867, 0.0263, 0.3859], ["La", 0.2198, 0.3426, 0.1379], ["La", 0.3012, 0.7907, 0.2105], ["N", 0.5315, 0.2592, 0.7934], ["O", 0.0892, 0.8862, 0.6389], ["N", 0.3489, 0.2111, 0.0681], ["La", 0.8826, 0.6388, 0.7477], ["O", 0.2759, 0.2624, 0.7403], ["O", 0.0146, 0.7695, 0.8222], ["O", 0.2611, 0.5969, 0.7554], ["O", 0.4195, 0.146, 0.4945], ["O", 0.0924, 0.2084, 0.0775], ["La", 0.3139, 0.5101, 0.3972], ["La", 0.5407, 0.9166, 0.1183], ["Zr", 0.1459, 0.7433, 0.7257], ["N", 0.5735, 0.8628, 0.4892], ["N", 0.6292, 0.585, 0.3899], ["O", 0.6343, 0.0089, 0.7507], ["O", 0.9328, 0.6136, 0.0641], ["O", 0.1465, 0.4257, 0.3041], ["La", 0.7743, 0.7197, 0.1501], ["La", 0.7793, 0.4233, 0.3541], ["La", 0.3861, 0.3221, 0.9119], ["La", 0.4198, 0.2958, 0.6123], ["Zr", 0.8251, 0.4779, 0.0302], ["O", 0.859, 0.1123, 0.7896], ["N", 0.9505, 0.3298, 0.4366], ["O", 0.9862, 0.8384, 0.3766], ["O", 0.5794, 0.5312, 0.7286], ["N", 0.0413, 0.0782, 0.3437], ["N", 0.7473, 0.8647, 0.2876], ["O", 0.2392, 0.2001, 0.2948], ["O", 0.8655, 0.6088, 0.3222], ["O", 0.3518, 0.9736, 0.3006], ["La", 0.4377, 0.1955, 0.2771], ["La", 0.9115, 0.9713, 0.2161], ["La", 0.1499, 0.4269, 0.7265], ["Zr", 0.0332, 0.9664, 0.48], ["N", 0.1821, 0.6467, 0.1305], ["O", 0.8026, 0.8233, 0.7849], ["O", 0.6593, 0.8048, 0.0108], ["O", 0.4967, 0.7326, 0.2087], ["N", 0.4901, 0.7601, 0.7946], ["O", 0.2022, 0.9763, 0.4641], ["La", 0.3861, 0.9369, 0.4937], ["La", 0.0587, 0.7792, 0.0207], ["O", 0.6158, 0.3368, 0.248], ["La", 0.5367, 0.5024, 0.1934], ["Zr", 0.3672, 0.855, 0.8451], ["La", 0.0254, 0.5627, 0.243], ["Zr", 0.6326, 0.5255, 0.5613], ["O", 0.8576, 0.0949, 0.0506], ["O", 0.7444, 0.6621, 0.6071], ["O", 0.799, 0.319, 0.9611], ["O", 0.2426, 0.4036, 0.5489]]}, "run_times": ["r²SCAN and HSE06 on the channel's crystal in our DFT code (4 atoms): 11 s on 16 vCPUs (Intel Xeon).", "melt, quench and vibrations of the glass with PET-MAD, 6 runs (96 atoms): 1,643 to 3,954 s each on 4 vCPUs (AMD EPYC).", "r²SCAN relaxation of the glass in our DFT code, 6 runs (96 atoms): 347 to 2,919 s each on 16 vCPUs (AMD EPYC, Intel Xeon).", "levels of the glass in our DFT code, once with HSE06 and twice with dielectric-dependent PBE0, 6 runs (96 atoms): 234 to 746 s each on 16 vCPUs (AMD EPYC, Intel Xeon).", "melt and quench of the insulator on the channel with PET-MAD, 10 runs (274 atoms): 564 to 1,805 s each on 16 vCPUs (AMD EPYC, Intel Xeon).", "r²SCAN relaxation of the stack in our DFT code, 10 runs (364 atoms): 614 to 1,422 s each on 16 vCPUs (AMD EPYC, Intel Xeon)."]}